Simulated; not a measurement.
{"formula": "CaZnOSe", "space_group": "P6_3mc", "property": "band gap under pressure", "method": {"name": "r²SCAN, from cells of slightly less and more volume with the shape and atoms relaxed, at 0 K", "program": "dft", "known_error": "In our tests of r²SCAN on nine mostly stiff crystals without moments, the gap's dE/d ln V was on average 1.0 eV from the measured one and its dE/dP 7 meV per GPa, though a soft crystal's error per GPa can be many times that."}, "notes": ["The remaining notes are on the crystal's structure and ground state.", "The gap in r²SCAN is typically 20 to 30% too narrow, by our tests."], "structure": {"cell": {"a": 3.862, "c": 11.58}, "sites": [["Ca", "2b", "1/3", "2/3", 0], ["Zn", "2a", 0, 0, 0.2161], ["O", "2a", 0, 0, 0.0522], ["Se", "2b", "1/3", "2/3", 0.3035]], "relaxed_in": "r²SCAN", "starting_structure": "a calculated one, made by putting other elements into a structure from the Materials Project or the Crystallography Open Database and relaxing it with the learned potential PET-OMat"}, "values": {"gap_slope_with_pressure_meV_per_GPa": 65.2, "gap_slope_with_log_volume_eV": -4.44, "least_direct_gap_slope_with_log_volume_eV": -4.44, "hydrostatic_bulk_modulus_GPa": 68.1}, "ground_state": {"method": "r²SCAN", "program": "dft", "energy_above_hull_meV_per_atom": 24, "band_gap_eV": 2.73, "magnetic_order": "none"}, "notes_on_the_results": {"notes": ["With 2% less and more volume (steps of 0.02 in ln V), and the shape and atoms relaxed, the pressure changes by +1.43 and −1.29 GPa, which is a bulk modulus of 68.1 GPa. Each 1% of volume changes a by 0.28% and c by 0.45%.", "The r²SCAN gap changes by +89 meV when squeezed and by −89 meV when stretched, so dE/d ln V is −4.44 eV and dE/dP is 65.2 meV per GPa.", "The gap stays direct, so the least direct gap has nearly the same slope."]}, "run_times": {"this_property": ["r²SCAN relaxation in a fixed cell, 5 runs (8 atoms, 400 k-points): from 19 s (1 step) to 52 s (5 steps) on 4 vCPUs (AMD EPYC), summing to 2.9 min.", "r²SCAN single point with band energies, 3 runs (8 atoms, 72 k-points, bands at 38 k-points): 11 to 14 s each on 4 vCPUs (AMD EPYC), summing to 39 s.", "Together these used 14 vCPU-minutes."]}}